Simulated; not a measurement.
{"formula": "La3MgIn", "space_group": "Cmcm", "property": "electric field gradients and quadrupole couplings", "method": {"name": "r²SCAN", "program": "dft", "known_error": "These runs use the DFT code's usual PAW data, as the ground state did."}, "notes": ["The gradients are for atoms at rest. Vzz is the tensor's principal value of largest size. A coupling is the size of eQVzz/h, for the isotope's tabulated quadrupole moment Q (Stone, IAEA, INDC(NDS)-0833, 2021). A site's number counts its element's sites in the structure's order.", "Spin–orbit coupling is left out, which can move the gradients at and beside In. In our tests it moved some heavy elements' by next to nothing, and Bi's in Bi₂Se₃ by over half.", "At La1, La2, La3 and Mg, a coarser mesh of k-points may change the gradient by up to a quarter, or by 0.04 × 10²¹ V/m² where it is small.", "The gradients are those of the magnetic state, whose order, uneven filling of the orbitals or slight distortion can give a site a gradient or an asymmetry that the structure's symmetry forbids. Where it makes a site's atoms differ, the largest is given. An NQR line leaves out the hyperfine field of that order, which would split it.", "The remaining notes are on the crystal's structure and ground state.", "r²SCAN can give a metal moments that are too large, or that the real one lacks, and can choose the wrong order."], "caution": "The crystal's structure or ground state is in some doubt; see the notes after the results.", "structure": {"cell": {"a": 5.657, "b": 20.499, "c": 5.651}, "sites": [["La", "4c", 0, 0.0613, 0.25], ["La", "4c", 0, 0.2497, 0.25], ["La", "4c", 0, 0.4386, 0.25], ["Mg", "4c", 0, 0.6544, 0.25], ["In", "4c", 0, 0.8441, 0.25]], "relaxed_in": "r²SCAN", "starting_structure": "a calculated one from the Alexandria database"}, "values": {"sites": {"La1": {"Vzz_1e21_V_per_m2": -4.42, "asymmetry": 0.73, "isotope": "139La", "quadrupole_coupling_size_MHz": 22.0, "highest_NQR_line_MHz": 4.45}, "La2": {"Vzz_1e21_V_per_m2": 5.16, "asymmetry": 0.11, "isotope": "139La", "quadrupole_coupling_size_MHz": 25.7, "highest_NQR_line_MHz": 5.5}, "La3": {"Vzz_1e21_V_per_m2": -3.57, "asymmetry": 0.05, "isotope": "139La", "quadrupole_coupling_size_MHz": 17.8, "highest_NQR_line_MHz": 3.8}, "Mg": {"Vzz_1e21_V_per_m2": -0.27, "asymmetry": 0.18, "isotope": "25Mg", "quadrupole_coupling_size_MHz": 1.3, "highest_NQR_line_MHz": 0.387}, "In": {"Vzz_1e21_V_per_m2": -1.54, "asymmetry": 0.55, "Vzz_axis": "along b", "isotope": "115In", "quadrupole_coupling_size_MHz": 28.8, "highest_NQR_line_MHz": 4.68}}}, "ground_state": {"method": "r²SCAN", "program": "dft", "energy_above_hull_meV_per_atom": 28, "magnetic_order": "antiferromagnetic", "kind_of_order_is_decided_in_this_method": false}, "notes_on_the_results": {"notes": ["By Löwdin's projections in the DFT code, In's p orbital along the axis of Vzz holds 0.85 electrons, and the two across it 0.83 each on average. These counts move charge from anions to cations, so they compare only between sites with like neighbours, and to about 0.03 electron. In our tests an imbalance of under 0.2 electron followed the gradient poorly.", "The remaining notes are on the crystal's structure and ground state.", "The magnetic order is undecided, since the lowest states are too close to rank with confidence.", "In its magnetic order, a distortion strains the crystal by up to 0.2%, which is averaged out in the structure that is given."]}, "run_times": {"this_property": ["r²SCAN single point with electric field gradients (20 atoms, 320 k-points, spin-polarised): 25 min on 16 vCPUs (Intel Xeon).", "r²SCAN single point with electric field gradients on a coarser k-mesh as a check (20 atoms, 144 k-points, spin-polarised): 8.2 min on 16 vCPUs (Intel Xeon).", "r²SCAN single point, 2 runs (20 atoms, 192 k-points, spin-polarised): 4.4 to 17 min each on 16 vCPUs (AMD EPYC).", "Together these used 15 vCPU-hours."]}}